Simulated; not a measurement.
{"formula": "Ba2SrTeO6", "space_group": "R-3", "property": "point defect", "of": {"defect": "Sr on Ba's site"}, "method": {"name": "r²SCAN supercell at one k-point, searched from several starting structures in PBEsol, corrected for its size, and set against HSE06's band edges", "program": "VASP 6.6.1, with our DFT code for the band edges and the permittivity, and pydefect 0.10.1 for the correction", "known_error": "This sort of defect wasn't checked systematically, but donors' levels deeper than 0.1 eV were 0.4 eV from measured ones on average, and anion vacancies' 0.6 eV; formation energies were 0.5 eV off for Schottky and Frenkel pairs, nearly all in halides, and a like calculation of neutral oxygen vacancies was 0.8 eV off."}, "notes": ["Charges from +2 to −2 were calculated, in a supercell of 60 atoms whose images lie 10.4 Å apart. There, at one mean-value k-point, away from Γ, VASP relaxed 17 defect structures with PBEsol, and then, with r²SCAN, the best at each charge that the defect held. A relaxation stops, often at its first step in the second functional, once it is predicted to gain under 4 meV more in the first or 8 meV in the second, and that gain is counted. One that runs out of steps may have up to 50 meV left. The size correction (after Kumagai and Oba) uses a static permittivity of 15.0 to 19.5 by axis.", "O₂ is taken as no richer than at 1000 K and 1 bar, and all else is at 0 K.", "An electron that might trap itself beside it wasn't sought. This Sr has its usual valence at a charge of 0, so at −2 the last electrons may be trapped on the host's atoms beside it. Only the nearest neighbours are listed, so longer bonds may be left out. HSE06 often makes so wide a gap too narrow, by a few tenths of an eV or, in the widest, by over 2 eV, so levels may lie further from one edge or both than is given, and one just inside the true gap may be missed. The edges' error also passes into the formation energies of charged states, and of those with a shallow or localised carrier.", "The remaining notes are on the crystal's structure and ground state.", "The gap in r²SCAN is typically 20 to 30% too narrow, by our tests."], "caution": "Some of these results are doubtful; see the notes after them.", "values": {"host_band_gap_eV": 5.28, "stable_charges": [0], "further_charges_may_be_stable": true, "transition_levels": [], "formation_energy_with_fermi_level_at_valence_band_top_eV": {"0": 0.18}, "formation_energy_with_fermi_level_in_mid_gap_eV": 0.18, "growth_for_these_energies": {"favours_the_defect": "most", "chemical_potentials_from_elements_at_0_K_eV": {"Sr": -4.85, "Ba": -4.87}, "in_equilibrium_with": ["solid Sr₃TeO₆ from the Materials Project"]}, "opposite_growth": {"chemical_potentials_from_elements_at_0_K_eV": {"Sr": -5.07, "Ba": -4.42}, "in_equilibrium_with": ["solid Ba₃TeO₆ (structure by analogy)"], "adds_to_formation_energy_eV": 0.67}}, "structure": {"cell": {"a": 6.113, "c": 14.745}, "sites": [["Ba", "6c", 0, 0, 0.2516], ["Sr", "3a", 0, 0, 0], ["Te", "3b", 0, 0, 0.5], ["O", "18f", 0.0399, 0.4721, 0.2422]], "relaxed_in": "r²SCAN", "starting_structure": "a calculated one from the Materials Project"}, "ground_state": {"method": "r²SCAN", "program": "our DFT code", "energy_above_hull_meV_per_atom": 0, "magnetic_order": "none"}, "notes_on_the_results": {"notes": ["Aligned by the mean electrostatic potential, HSE06's valence-band top lies 0.80 eV below r²SCAN's, and its conduction-band bottom 0.24 eV above r²SCAN's, whose gap is 4.24 eV with the supercell's settings. These values leave out spin–orbit coupling, which hardly changes the ground state's gap. Unless it is said below, a deep level stays put while those edges move, so its depth changes by that edge's shift.", "At a charge of 0, it has 9 O at 2.65 to 3.38 Å, where Ba had 12 O at 2.78 to 3.36 Å (of which 3 O are now 3.34 to 3.37 Å away). At a charge of −2, it has 10 O at 2.41 to 3.50 Å, where Ba had 12 O at 2.78 to 3.36 Å (of which 2 O are now 3.34 Å away). At a charge of +1 the defect has the localised hole. It is shared by two O, which close from 2.72 to 2.34 Å and hold 46% and 44% of its orbital.", "At a charge of +2 it or the atoms near it can rearrange, but the best such structure that was found misses being stable by 0.13 eV where it comes nearest: it has 10 O at 2.62 to 3.43 Å, where Ba had 12 O at 2.78 to 3.36 Å (of which 2 O are now 3.40 to 3.68 Å away), and lies 0.4 Å off the site, and 2 O atoms have moved 0.7 to 0.8 Å towards the defect's site, and two O have formed a bond of 1.53 Å.", "The following capture's numbers are only for information, and aren't settled, since the energy of one of its two charges isn't. At a charge of −2 the defect can capture a hole from the valence-band top, which frees 4.46 eV. The atoms then move, by 6.1 amu^½ Å in mass-weighted distance, and give 1.14 eV to phonons, so the emission peaks at 3.32 eV. Of that relaxation, 0.26 eV is the correction for the cell's size, mostly for the ions' polarisation beyond it. The motion and its forces are only those within the cell. By the forces that set off that motion, the phonons' mean energy is 66 meV, and so the Huang–Rhys factor is 17. That makes the band 0.64 eV wide at half its height in the cold, and 0.70 eV at 300 K. The two states' parabolas cross 2.4 eV up, which is the classical barrier to capture without light. Any error in HSE06's gap passes into these energies. This capture is at the level (−1/−2), 4.46 eV above the valence-band top and 0.82 eV below the conduction-band bottom. That isn't among the levels above, since the state at a charge of −1 misses being stable by 0.32 eV where it comes nearest. In that state, with one unpaired electron and 93% of the atoms' spin on one Te and six O, it has 9 O at 2.63 to 3.43 Å, where Ba had 12 O at 2.78 to 3.36 Å (of which 3 O are now 3.45 to 3.49 Å away), and lies 0.3 Å off the site.", "At a charge of −2, but for the move of the conduction-band bottom to HSE06's, electrons are bound hardly more deeply than in the perfect crystal, if at all, and may lie on the host. So that charge isn't counted. A hole traps itself beside it by 0.75 eV, and in the perfect crystal by 0.64 eV, so the defect hardly binds it, and the energy and levels at a charge of +1 aren't counted. Whether a charge more negative than 0 is stable isn't known, since that turns on an energy that this method can't give.", "These numbers aren't settled, and are only for information. With the Fermi level at the valence-band top, the formation energy came out at −0.44 eV at a charge of +2, −0.57 eV at +1, 5.27 eV at −1 and 9.73 eV at −2. A localised carrier's energy is from an orbital of the distorted cell without it, and moves with its band edge from r²SCAN to HSE06. Counted from the valence-band top, the runs put the level (+1/0) at 0.75 eV and the level (0/−2) at 4.77 eV."]}, "run_times": {"this_property": ["Our DFT code, r²SCAN single point (10 atoms, 4×4×4 k-mesh): 6 s on 4 vCPUs (AMD EPYC).", "Our DFT code, HSE06 single point with band energies (10 atoms, 3×3×3 k-mesh, bands at 4 k-points): 30 s on 16 vCPUs (AMD EPYC).", "Our DFT code, r²SCAN single point with band energies (10 atoms, 5×5×5 k-mesh, bands at 4 k-points): 7 s on 4 vCPUs (AMD EPYC).", "Our DFT code, r²SCAN DFPT Γ-point phonons, permittivity and Born charges with their ground state (10 atoms, 4×4×4 k-mesh, further k-points of its own for the field's response): 24 s on 16 vCPUs (AMD EPYC).", "pydefect, finite-size charge corrections, 28 runs: 2 to 4 s each on 4 vCPUs, summing to 71 s.", "Its runs, timed or not, include those on the perfect crystal, and any on an element, but not those behind its hull of competing phases."]}}